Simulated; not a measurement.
{"formula": "NaCu2CmF8", "space_group": "I422", "property": "magnetic ground state among collinear orders", "method": {"name": "r²SCAN+U (U = 3 eV on Cu)", "program": "dft", "known_error": "It can choose the wrong order, or give one to a crystal that really has none, and on three antiferromagnets of divalent Cu in our tests, r²SCAN with a U made the strongest coupling 1.3 to 1.9 times the measured one."}, "notes": ["The moments are spins alone, and a site's is that within a sphere whose radius is about 0.4 of its atom's shortest bond.", "The values with spin–orbit coupling rest on a further run, with no atom moved and the spins started along c. All the others leave it out.", "Nearly all the compounds of Cm from which the hull is built are copies of like elements' compounds, so a missing competing phase is likelier than usual.", "In our tests on five chlorides and bromides, the gap in r²SCAN with a U was up to 1.5 eV too narrow. We have tested no fluoride, whose gap may be several eV too narrow.", "With spin–orbit coupling a gap in r²SCAN+U is usually too narrow, so it needn't be nearer the real one than the gap without."], "caution": "Some of these results are doubtful; see the notes after them.", "structure": {"cell": {"a": 5.438, "c": 10.458}, "sites": [["Na", "2a", 0, 0, 0], ["Cu", "4d", 0, 0.5, 0.25], ["Cm", "2b", 0, 0, 0.5], ["F", "16k", 0.1734, 0.3185, 0.6241]], "relaxed_in": "r²SCAN+U (U = 3 eV on Cu)", "starting_structure": "a calculated one, made by putting other elements into a structure from the Materials Project or the Crystallography Open Database, with its cell estimated from like compounds, by learned potentials and a fit to DFT's volumes"}, "values": {"magnetic_order": "ferrimagnetic", "kind_of_order_is_decided_in_this_method": true, "net_moment_μB_per_formula_unit": 5.0, "magnetisation_T": 0.38, "site_moments_μB": {"Cu": -0.79, "Cm": 6.46, "F": -0.05}, "with_spin_orbit": {"sizes_of_spin_moments_μB": {"Cu": 0.78, "Cm": 6.28}, "net_spin_moment_μB_per_formula_unit": 4.84}, "without_it_on_the_same_k_points": {"sizes_of_spin_moments_μB": {"Cu": 0.79, "Cm": 6.46}, "net_spin_moment_μB_per_formula_unit": 5.0}, "list_of_orders": [{"order": "the ground state's order (spins opposed in all of the Cm–Cu pairs at 3.77 Å, none of the Cu–Cu pairs at 3.85 Å and none at 5.23 Å)", "energy_meV_per_magnetic_atom": -12.2}, {"order": "spins opposed in 3/4 of the Cm–Cu pairs at 3.77 Å, half of the Cu–Cu pairs at 3.85 Å and half at 5.23 Å", "energy_meV_per_magnetic_atom": -9.5}, {"order": "spins opposed in half of the Cm–Cu pairs at 3.77 Å, none of the Cu–Cu pairs at 3.85 Å and all at 5.23 Å", "energy_meV_per_magnetic_atom": -6.8}, {"order": "parallel spins", "energy_meV_per_magnetic_atom": 0}]}, "ground_state": {"method": "r²SCAN+U", "program": "dft", "energy_above_hull_meV_per_atom": 1}, "notes_on_the_results": {"notes": ["By their coarse meshes of k-points, the list's energies can be several meV off.", "Spins are opposed in all of the Cm–Cu pairs at 3.77 Å and in none of the Cu–Cu pairs at 3.85 Å.", "This is the lowest state found from nine collinear starts. The list's distances and energies, per Cu or Cm atom, are from rougher runs with fewer k-points, on the structure relaxed from parallel spins. With the full k-points, and relaxed only where that promised a gain, this state lies 12.2 meV per Cu or Cm atom below parallel spins. Relaxing this order promised next to no gain, so its structure is the one to which the parallel start relaxed. The list leaves out further states, from −6.7 up.", "The electrons with a U may settle in several states, and this is the lowest that a search found in this cell."]}}